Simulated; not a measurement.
{"formula": "NbCoRuIn", "space_group": "F-43m", "property": "magnetocrystalline anisotropy and orbital moments", "method": {"name": "r²SCAN with spin–orbit coupling, in the projected form, by second variation, summed by tetrahedra", "program": "dft", "known_error": "On 20 ferromagnetic metals in our tests, given their measured structures and orders, it had the measured easy direction for 16 and the anisotropy constant within a factor of two for 10, but another order can reverse its sign. r²SCAN has no unique form for spins that can tilt. On 60 random magnets with small cells, in the DFT code but with smearing, older PAW data and coarser k-meshes, the spin–orbit part in its multicollinear form, which we trust less, differed from the projected form's by a median of 21%, and had the other sign for 6. In the projected form, second variation came within 10% of self-consistent runs for 56 of the 58 of those that had both."}, "notes": ["The anisotropy is for 0 K, and includes the dipolar energy. We haven't tested the orbital moments against measurements.", "The remaining notes are on the crystal's structure and ground state.", "r²SCAN puts the magnetic metals Cr, Fe and Co too low in energy beside many of their compounds, so one that has been made can seem unstable, most of all where that element is among its competing phases.", "r²SCAN can give a metal moments that are too large, or that the real one lacks, and can choose the wrong order."], "structure": {"cell": {"a": 6.273}, "sites": [["Nb", "4a", 0, 0, 0], ["Co", "4c", 0.25, 0.25, 0.25], ["Ru", "4d", 0.75, 0.75, 0.75], ["In", "4b", 0.5, 0.5, 0.5]], "relaxed_in": "r²SCAN", "starting_structure": "a calculated one from the Open Quantum Materials Database"}, "values": {"anisotropy_constant_MJ_per_m3": -0.23, "anisotropy_energy_meV_per_magnetic_atom": -0.088, "easy_plane_at_right_angles_to": "c", "direction_is_clear_of_the_k_point_error": true, "orbital_moments_μB": {"spins along c": {"Co": 0.06, "Ru": 0.012}, "spins along a": {"Co": 0.056, "Ru": 0.011}}}, "ground_state": {"method": "r²SCAN", "program": "dft", "energy_above_hull_meV_per_atom": 49, "magnetic_order": "antiferromagnetic"}, "notes_on_the_results": {"notes": ["In the calculated order, spins are opposed in 2/3 of the Co–Co pairs at 4.44 Å and in none at 6.27 Å. The real crystal's pattern can be another.", "Spin–orbit coupling is added to the collinear state by second variation. In r²SCAN the spin moments within atomic spheres are Co ±1.58, Ru ±0.22 μB.", "The spins lie in the plane at right angles to c. Along c they cost 0.088 meV per magnetic atom more, so K = −0.228 MJ/m³, to within about 0.018 from the k-points and how they are summed. The order has less symmetry than the crystal, and this is for the domain whose spins are reversed by the shortest step along [011] and kept by that along [110].", "In meV per magnetic atom, the energy along a less that along c is made of −0.074 from spin–orbit coupling in second variation with smearing, −0.003 from removing the smearing and −0.011 from the dipolar fields between the atoms (without a sample's shape). Half the change in each element's spin–orbit energy is Nb −0.024, Co −0.028, Ru −0.040, In +0.022. That splits what two elements cause together equally between them, and would add up to the first part if second order were exact.", "Orbital moments are means over a site's atoms, projected on orthogonalised (Löwdin) atomic orbitals, in second variation, and positive where parallel to the atom's spin.", "The dipolar part is summed over the spin density of the run without spin–orbit coupling. It leaves out each atom's field on itself, taking an atom to be all the points that lie nearest to it. With touching spheres as the atoms, it would be −0.010 meV per magnetic atom, in place of −0.011.", "In its projected form, r²SCAN sees the spin density only along the direction that is being tested, so a tilt of the spins away from that direction has no exchange field.", "The finest k-mesh has 3,456 points. The directions' energies are summed on it by tetrahedra, which have no smearing but converge more slowly with the k-mesh. The density, the spin and orbital moments and the elements' shares have a Gaussian smearing of 0.1 eV. The PAW data and the cutoff, of 561 eV, are the defaults of the DFT code."]}, "run_times": {"this_property": ["r²SCAN single point (8 atoms, 432 k-points, spin-polarised): 35 s on 4 vCPUs (Intel Xeon).", "NumPy and SciPy, dipolar sum over the spin density: 4 s on 4 vCPUs (Intel Xeon).", "r²SCAN single point with force-theorem magnetic anisotropy, continued from the converged state (8 atoms, 432 k-points, 3,456-point k-mesh for the non-self-consistent bands, spin-polarised): 5.2 min on 4 vCPUs (Intel Xeon).", "Together these used 23 vCPU-minutes."]}}